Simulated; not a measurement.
{"material": "amorphous Sb₃₁Te₆₉", "nominal_atomic_percent": {"Sb": 31.0, "Te": 69.0}, "how_its_cells_were_made": "A learned potential (a NEP) cooled 6 melts of about 100 atoms (starting temperature 1200 K) at 0.7 to 6.3 K/ps, under 0.3 GPa, and another, PET-MAD, annealed them. VASP, in r²SCAN+rVV10 without spin, then relaxed each glass's atoms and volume at 0 K. The melts were cooled under a load, which was chosen to bring six trial glasses near their measured densities. So fast a quench leaves more disorder than a real glass has, and the composition may really crystallise or unmix.", "cell": "Number 3 of 6. One cell's values scatter about the glass's.", "atoms_in_the_cell": {"Sb": 30, "Te": 67}, "structure": {"method": "A learned potential's quench, last relaxed in r²SCAN+rVV10 by our DFT code.", "cubic_cell_side_angstrom": 15.03, "positions_angstrom": {"Sb": [[2.57, 11.02, 14.04], [0.48, 4.74, 2.97], [12.09, 3.74, 0.71], [1.52, 11.71, 6.88], [14.97, 9.42, 4.08], [8.64, 4.57, 11.99], [8.65, 14.28, 5.46], [14.23, 13.96, 4.2], [1.79, 14.94, 12.72], [3.47, 7.25, 5.89], [9.82, 10.09, 9.63], [14.1, 9.37, 10.98], [7.36, 4.11, 2.7], [7.72, 6.42, 7.85], [2.16, 3.67, 11.27], [13.41, 2.83, 13.3], [0.21, 2.81, 6.0], [4.11, 13.81, 4.74], [11.26, 1.91, 4.13], [5.56, 1.05, 10.57], [5.95, 8.82, 11.39], [11.71, 6.22, 9.77], [3.3, 7.26, 0.41], [7.77, 7.63, 3.99], [13.38, 14.46, 0.31], [11.36, 8.16, 1.68], [11.18, 10.88, 3.97], [7.51, 12.81, 13.01], [6.3, 10.42, 7.2], [9.43, 2.79, 8.37]], "Te": [[0.76, 11.96, 9.6], [0.47, 1.4, 10.71], [9.99, 5.35, 14.48], [8.89, 8.83, 6.37], [13.95, 5.25, 5.32], [10.6, 8.57, 13.53], [8.29, 2.62, 0.37], [2.01, 7.18, 3.2], [11.01, 3.35, 10.81], [1.0, 8.65, 6.7], [4.77, 2.65, 2.24], [13.74, 6.06, 1.14], [5.98, 4.79, 13.86], [4.29, 13.51, 11.08], [7.13, 11.19, 9.99], [4.92, 13.6, 13.8], [6.56, 6.42, 1.1], [3.86, 2.05, 12.93], [12.77, 7.11, 12.46], [9.37, 14.36, 9.88], [4.22, 12.67, 7.65], [6.83, 14.48, 8.21], [8.82, 7.14, 10.7], [12.64, 8.86, 8.64], [14.55, 5.29, 9.85], [12.89, 10.83, 1.7], [4.92, 8.25, 8.44], [8.75, 13.32, 0.46], [10.58, 14.35, 3.26], [1.24, 14.6, 6.0], [9.1, 9.89, 2.22], [6.86, 9.88, 14.0], [0.37, 1.44, 14.83], [2.95, 14.94, 2.09], [4.89, 9.38, 4.65], [0.95, 8.81, 14.74], [5.24, 1.34, 6.31], [14.25, 13.02, 12.91], [4.75, 10.35, 0.79], [6.29, 5.48, 5.44], [2.84, 11.12, 3.56], [12.09, 0.47, 6.44], [13.78, 1.82, 2.8], [11.32, 0.79, 13.99], [6.94, 3.81, 9.24], [0.65, 4.98, 13.32], [2.47, 4.47, 0.34], [3.33, 10.04, 11.46], [6.77, 12.66, 4.1], [12.32, 14.29, 11.2], [12.31, 8.18, 4.52], [4.2, 6.53, 12.6], [7.01, 0.26, 1.37], [1.17, 7.55, 10.41], [3.17, 1.31, 8.39], [7.96, 0.72, 12.14], [2.29, 3.86, 7.66], [13.26, 2.42, 8.01], [0.95, 12.95, 2.01], [10.86, 11.02, 12.17], [9.88, 5.84, 3.3], [13.08, 12.74, 8.9], [8.02, 2.03, 5.15], [13.72, 11.53, 5.8], [3.46, 3.21, 4.6], [10.24, 12.32, 7.86], [10.28, 5.2, 7.09]]}}, "density": {"method": "The volume that VASP's r²SCAN+rVV10 gave after the learned potential's quench.", "known_error": "It was about 4% under the measured density in 32 chalcogenide glasses and films.", "g_per_cm3": 5.97}, "thermal_conductivity": {"method": "Calculated by the harmonic theory of Allen and Feldman, in r²SCAN+rVV10 without spin, by our plane-wave PAW DFT code. That relaxed the cell's atoms again at its volume, to 0.003 eV/Å, and found its force constants by perturbation theory, at 300 eV and Γ. They were interpolated to 4×4×4 wavevectors. The long-ranged forces of the Born charges are left out in this cell, where the filled and empty levels at that k-point, which may be a defect's, lie within 0.5 eV, and the levels there are smeared by 0.05 eV. A mode's diffusivity sums its couplings to the others by the heat flux, and we gave that sum's delta function a Gaussian's standard deviation of 0.27 meV, which is four spacings of the lower half of the modes. The modes have Bose–Einstein statistics, and the structure is frozen at every temperature. Anharmonicity, the long free paths of sound waves, any electrons' heat and a film's interfaces are left out.", "known_error": "It usually reads low, and it failed its check on changes. For about 35 chalcogenide glasses and films at room temperature, it gave a median of about 0.75 of the measured value, and 0.6 to 1.15 for eight in ten. Most bulk selenides read about 0.7, as did Ge₂Sb₂Te₅, the best-measured film, while one laboratory's films and two Te-rich glasses mostly read high. It followed the changes among bulk Ge–Ga–Se glasses, but among like tellurides it did worse than assuming none. Other temperatures are unchecked, and many such glasses soften or crystallise below 600 K.", "cautions": ["Some of these results are doubtful; see the notes after them."], "at_300_k_w_per_m_k": 0.181, "along_x_y_and_z_at_300_k_w_per_m_k": [0.194, 0.167, 0.182], "by_temperature_w_per_m_k": {"100 K": 0.168, "150 K": 0.176, "200 K": 0.178, "250 K": 0.18, "300 K": 0.181, "400 K": 0.181, "500 K": 0.182, "600 K": 0.182}, "notes_on_the_results": {"cautions": ["In this cell, some interpolated modes away from Γ are imaginary, and are left out."]}}, "notes_on_the_results": {"remarks": ["5 of the 6 melts showed Bragg peaks at first, and ended amorphous only when cooled again, faster."]}, "run_times": ["r²SCAN+rVV10 relaxation, perturbation theory and Allen–Feldman sums in our DFT code (97 atoms): 3,124 s on 16 vCPUs (AMD EPYC)."]}